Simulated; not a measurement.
{"formula": "K5TiCl8", "space_group": "Cmmm", "property": "magnetic ground state among collinear orders", "method": {"name": "r²SCAN+U+rVV10 (U = 1.4 eV on Ti)", "program": "dft", "known_error": "On oxides and halides with a U in our tests, it told rightly whether a magnet has a net moment or is an antiferromagnet in 158 of 184, missed measured ordered moments by 0.3 μB on average, and gave an order to 10 of 11 that really have none. Its competing phases and elements may have used any of our builds. Put on one zero, their energies agreed within 0.13 meV per atom in nine of ten, but about one magnetic run in fifty ended in another state."}, "notes": ["The moments are spins alone, and a site's is that within a sphere whose radius is about 0.4 of its atom's shortest bond.", "In our tests on five chlorides and bromides, the gap in r²SCAN with a U was up to 1.5 eV too narrow.", "A U can give moments to a compound with one d electron that really has none, as it does the metal SrVO₃, and VO₂, whose ions really pair."], "caution": "Some of these results are doubtful; see the notes after them.", "values": {"magnetic_order": "ferromagnetic", "kind_of_order_is_decided_in_this_method": false, "net_moment_μB_per_formula_unit": 1.0, "magnetisation_T": 0.025, "site_moments_μB": {"Ti": 0.84}}, "structure": {"cell": {"a": 8.721, "b": 12.229, "c": 8.662}, "sites": [["K", "2a", 0, 0, 0], ["K", "8m", 0.25, 0.25, 0.2492], ["Ti", "2d", 0, 0, 0.5], ["Cl", "4i", 0, 0.2479, 0], ["Cl", "4j", 0, 0.204, 0.5], ["Cl", "8o", 0.1995, 0, 0.3025]], "relaxed_in": "r²SCAN+U+rVV10 (U = 1.4 eV on Ti)", "starting_structure": "a calculated one, made by putting other elements into a structure from the Materials Project or the Crystallography Open Database and relaxing it with the learned potential PET-OMat"}, "ground_state": {"method": "r²SCAN+U+rVV10", "program": "dft", "energy_above_hull_meV_per_atom": 47}, "notes_on_the_results": {"notes": ["The magnetic order is undecided, since the lowest states are too close to rank with confidence. One of them has opposed spins and no net moment, and the values are for another. The spins lie 7.5 Å or more apart and hardly couple, so they would be paramagnetic at all but the lowest temperatures.", "This is the lowest state found from seven collinear starts. With the full k-points, and relaxed only where that promised a gain, the best other state, in which the share of Ti–Ti pairs that are opposed is all at 7.51 Å and all at 8.66 Å, lies within 0.1 meV per Ti of it. The gap depends on the order: in r²SCAN+U+rVV10 and on the same k-points, another state, with opposed spins and no net moment, has a gap that is 0.07 eV wider.", "The electrons with a U may settle in several states, and this is the lowest that a search found in this cell."]}}